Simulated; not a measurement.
{"material": "R-3c InF₃(01-12) on P-3m1 Mg₃Nb₆O₁₁(0001)", "family": "junctions of semiconductors and insulators", "design": {"substrate": "Mg3Nb6O11", "film": "InF3", "fit": 1}, "method": "One abrupt interface between two stoichiometric slabs in vacuum, at 0 K, with the film strained to the substrate. Indices are on the axes of each space group's standard setting. Each crystal was relaxed beforehand in r²SCAN+rVV10 in VASP. The learned potential PET-MAD ranked its faces and endings, and with D3 chose the arrangement, and but for magnetic metals and some other magnets set the film's thinning and inner displacements and each slab's far face, which DFT holds as they are. r²SCAN+rVV10 in our DFT code (PAW, 480 eV, dipole correction) relaxed up to 6 Å on each side of the interface, and the same atoms of each slab alone, for up to three pairs of endings. The values are those of the pair with the highest work of separation less the cost of its two cuts, which is the potential's less what the bare slabs gain in DFT. That pair's bare film is then compared, by its shape, with a table, made once beforehand, of the substrates that this library's calculations relaxed for the same cut of its face. Here the most like of them lies clearly above the lowest in a cell that tiles this one, of those with no more paired anions. So the film is also started from that lowest slab, strained to fit, and relaxed and run in the same way as the search's. It ends 0.16 J/m² lower, so the work of separation, the film's bare levels and the dipole are that film's. The field that carries the film's band edges to the interface in the joined cell is still fitted with the search's own film. Band edges are those of the unstrained bulk crystals in HSE06, plus any spin–orbit shift, lined up by the atoms' potentials in each slab's middle, and followed to the interface along any field there. The spin–orbit shifts of Mg₃Nb₆O₁₁ and InF₃ are from r²SCAN in VASP.", "check_against_measurements": {"summary": "The valence offsets were compared with published measurements on 103 pairs, whatever face was measured, and the conduction offsets on 40, many of them derived from measured gaps. They were 0.91 and 0.93 eV off (root mean square). Half of the valence offsets were within 0.38 eV, but 19 missed by over 1 eV, and the worst by 3.9 eV. Sorted afterwards, those with a face that is said to be made neutral by a partly filled plane, or with a warning of a field, did no better than predicting no change, and those with a gap of over 6 eV were about 1.2 eV off. The work and the dipole are unchecked. About a fifth of the library was added after this comparison: most of its magnets, ordered alloys and semimetals, every crystal of over 24 atoms, and those with Pr, Nd or a noble gas.", "properties": {"valence offset": {"bar": "missed, with a mean error in a change of 0.92 eV, against a bar of 0.35 and 1.76 for predicting no change", "least_change_taken_as_resolved": "0.95 eV"}, "conduction offset": {"bar": "missed, with a mean error in a change of 0.70 eV, against a bar of 0.35 and 1.42 for predicting no change", "least_change_taken_as_resolved": "0.95 eV"}}}, "known_limit": "Our DFT code often warns that a k-mesh, which is shifted off Γ, lacks the crystal's symmetry. For 107 bulk crystals with that warning, the HSE06 gaps were within 0.1 eV of VASP's. Its effect on the slabs is untested.", "warnings": ["Nothing tests how far the two crystals would react in time, or whether this interface could be grown. Other faces, endings or oxygen contents can give very different values."], "caution": "Some of these results are doubtful; see the notes after them.", "substrate": {"formula": "Mg3Nb6O11", "space_group": "P-3m1", "lattice_lengths_A": [6.031, 6.031, 7.445], "face": "(0001)", "cells_in_the_ending": 2, "outer_planes_before_relaxing": "Mg, Mg₂ at 0.6 Å, O₈ at 1.3 Å, Nb₆ at 2.6 Å", "on_the_relaxed_bare_face": "each element's outermost atom lies at a depth of 0.0 Å for Mg, 1.2 Å for O and 2.5 Å for Nb", "hse06_gap_eV": 1.18, "r2scan_rvv10_gap_without_spin_orbit_coupling_eV": 0.48, "spin_orbit_coupling_included": true, "bare_ionisation_energy_eV": 3.71, "bare_electron_affinity_eV": 2.53}, "film": {"formula": "InF3", "space_group": "R-3c", "lattice_lengths_A": [5.083, 5.083, 14.821], "face": "(01-12)", "cells_in_the_ending": 1, "outer_planes_before_relaxing": "F, F₂ at 1.3 Å, In₂ at 1.9 Å, F₂ at 2.5 Å (the cut goes through a plane of F₂, and leaves it partly filled, with F)", "on_the_relaxed_bare_face": "each element's outermost atom lies at a depth of 0.0 Å for F and 1.3 Å for In", "note": "The lattice lengths are the unstrained crystal's, and the bare levels the strained film's.", "hse06_gap_eV": 6.44, "r2scan_rvv10_gap_without_spin_orbit_coupling_eV": 5.04, "spin_orbit_coupling_included": true, "bare_ionisation_energy_eV": 10.5, "bare_electron_affinity_eV": 4.06}, "fit": "2 cells of InF₃(01-12) on 2 of Mg₃Nb₆O₁₁(0001), with [01-1-1] along [2-1-10], in 63.0 Å² and 200 atoms; the film is strained by +5.0% and +2.8% in the plane and +0.1% along its normal", "values": {"valence_offset_eV": -5.95, "conduction_offset_eV": -0.69, "work_of_separation_J_per_m2": 1.97, "shortest_distance_across_A": 1.93, "interface_dipole_eV": 0.84, "alignment": "staggered (type II), with the lower conduction edge in InF₃ and the higher valence edge in Mg₃Nb₆O₁₁"}, "standard_errors": {"valence_offset_eV": 0.2, "conduction_offset_eV": 0.2, "interface_dipole_eV": 0.2}, "definitions": {"valence_offset_eV": "The film's valence edge less the substrate's.", "conduction_offset_eV": "The film's conduction edge less the substrate's.", "work_of_separation_J_per_m2": "The energy to part the interface into two relaxed slabs, with the film still strained.", "shortest_distance_across_A": "The shortest distance between an atom of the substrate and one of the film.", "interface_dipole_eV": "How far joining raises the film's levels against the substrate's, from where a common vacuum level puts them.", "standard_errors": "Rough allowances for tied endings, a field in a slab, charge in r²SCAN's bands or a semimetal's gap on the k-mesh. They aren't statistical, and leave out the method's own error."}, "search": ["the learned potential PET-MAD, with D3's dispersion, relaxed 32 placings, and has a work of separation of 2.58 J/m² for this one, against its own bare slabs", "Mg₃Nb₆O₁₁(0001) is made neutral by a partly filled outer plane, and ends, before relaxing and in 2 cells of its face, in Mg, Mg₂ at 0.6 Å, O₈ at 1.3 Å, Nb₆ at 2.6 Å", "InF₃ ends, before relaxing and in one cell of its face, in F, F₂ at 1.3 Å, In₂ at 1.9 Å, F₂ at 2.5 Å (the cut goes through a plane of F₂, and leaves it partly filled, with F)"], "other_endings": [], "bonding": "shortest distance across 1.93 Å (F–Mg, the film's atom first); contacts within 1.17 times their covalent radii and 0.7 Å of both atoms' shortest: F–Mg 14.3 per nm² at 1.93–2.24 Å", "structure": {"cell_A": [[-3.016, 5.223, 0.0], [-9.047, -5.223, 0.0], [0.0, 0.0, 56.0]], "symbols": "Mg Mg Mg O O O O O O O O Nb Nb Nb Nb Nb Nb O O O O O O Nb Nb Nb Nb Nb Nb O O O O O O O O Mg Mg Mg Mg Mg Mg O O O O O O O O Nb Nb Nb Nb Nb Nb O O O O O O Nb Nb Nb Nb Nb Nb O O O O O O O O Mg Mg Mg Mg Mg Mg O O O O O O O O Nb Nb Nb Nb Nb Nb O O O O O O Nb Nb Nb Nb Nb Nb O O O O O O O O Mg Mg Mg F F F In In F F F F F F In In F F F F F F In In F F F F F F In In F F F F F F In In F F F F F F In In F F F F F F In In F F F F F F In In F F F F F F In In F F F F F F In In F F F", "substrate_atoms": 120, "positions_from_the_learned_potential_A": [[-12.02, 0.02, 7.49], [-2.99, -1.72, 8.45], [-9.07, -1.75, 8.36], [-6.02, 1.68, 8.86], [-4.37, 4.44, 8.71], [-4.57, -0.83, 8.86], [-9.04, -3.62, 8.75], [-7.51, -0.85, 8.87], [-10.67, -0.8, 8.75], [-2.99, 1.76, 9.06], [-6.05, -3.49, 9.04], [-3.01, 3.61, 10.1], [-4.63, 0.81, 10.04], [-1.4, 0.81, 10.1], [-6.03, -1.61, 10.03], [-7.64, -4.41, 10.11], [-7.42, 0.81, 10.03], [-10.53, -2.6, 11.21], [-4.54, 2.63, 11.22], [-3.01, -0.02, 11.22], [-4.52, -2.61, 11.23], [-7.56, -2.61, 11.23], [-9.05, -0.01, 11.23], [-6.03, 1.6, 12.36], [-4.41, 4.42, 12.37], [-4.64, -0.81, 12.36], [-9.04, -3.61, 12.38], [-7.42, -0.8, 12.36], [-10.67, -0.8, 12.38], [-6.03, 3.48, 13.56], [-9.05, -1.74, 13.56], [-3.02, 3.59, 13.67], [-4.62, 0.82, 13.67], [-1.41, 0.82, 13.67], [-6.03, -1.63, 13.67], [-10.65, 0.82, 13.67], [-7.44, 0.82, 13.67], [-3.02, 1.74, 14.38], [-6.03, -3.48, 14.38], [0.0, 0.0, 14.95], [-6.03, 0.0, 14.95], [-6.03, 3.48, 15.52], [-9.05, -1.74, 15.52], [-6.03, 1.63, 16.23], [-4.43, 4.41, 16.23], [-4.62, -0.82, 16.23], [-9.05, -3.59, 16.23], [-7.44, -0.82, 16.23], [-10.65, -0.82, 16.23], [-3.02, 1.74, 16.34], [-6.03, -3.48, 16.34], [-3.02, 3.61, 17.53], [-4.63, 0.81, 17.53], [-1.4, 0.81, 17.53], [-6.03, -1.61, 17.53], [-10.66, 0.81, 17.53], [-7.43, 0.81, 17.53], [-1.51, 2.61, 18.67], [-4.52, 2.61, 18.67], [-3.02, -0.0, 18.67], [-4.52, -2.61, 18.67], [-7.54, -2.61, 18.67], [-9.05, -0.0, 18.67], [-6.03, 1.61, 19.81], [-1.4, -0.81, 19.81], [-4.63, -0.81, 19.81], [-9.05, -3.61, 19.81], [-7.43, -0.81, 19.81], [-10.66, -0.81, 19.81], [-6.03, 3.48, 21.0], [-9.05, -1.74, 21.0], [-3.02, 3.59, 21.11], [-4.62, 0.82, 21.11], [-1.41, 0.82, 21.11], [-6.03, -1.63, 21.11], [-10.65, 0.82, 21.11], [-7.44, 0.82, 21.11], [-3.02, 1.74, 21.83], [-6.03, -3.48, 21.83], [0.0, 0.0, 22.4], [-6.03, 0.0, 22.4], [-6.03, 3.48, 22.96], [-9.05, -1.74, 22.96], [-6.03, 1.63, 23.68], [-4.43, 4.41, 23.68], [-4.62, -0.82, 23.68], [-9.05, -3.59, 23.68], [-7.44, -0.82, 23.68], [-10.65, -0.82, 23.68], [-3.02, 1.74, 23.79], [-6.03, -3.48, 23.79], [-3.01, 3.61, 24.99], [-4.64, 0.83, 24.96], [-1.39, 0.81, 24.99], [-6.05, -1.62, 24.96], [-10.66, 0.8, 24.99], [-7.42, 0.79, 25.0], [-10.54, -2.61, 26.09], [-4.54, 2.62, 26.09], [-3.01, -0.01, 26.05], [-7.52, 2.6, 26.06], [-7.55, -2.61, 26.09], [-9.04, -0.02, 26.09], [-6.01, 1.62, 27.38], [-4.42, 4.4, 27.37], [-4.62, -0.82, 27.15], [-9.03, -3.58, 27.42], [-7.4, -0.84, 27.38], [-10.64, -0.81, 27.33], [-3.09, -1.69, 28.38], [-9.02, -1.75, 28.34], [-3.01, 3.51, 28.45], [-4.55, 0.77, 28.47], [-1.51, 0.87, 28.4], [-5.93, -1.68, 28.53], [-10.55, 0.86, 28.46], [-7.52, 0.86, 28.42], [-3.03, 1.77, 29.44], [-9.02, 1.63, 29.59], [-4.57, -0.81, 29.89], [-10.66, -0.2, 48.51], [-6.09, -3.13, 47.22], [-7.92, -0.75, 47.26], [-9.82, 0.14, 46.79], [-1.54, 1.41, 46.54], [-10.38, -1.83, 46.14], [-8.59, -4.05, 46.15], [-6.72, -1.78, 44.69], [-9.15, 0.32, 44.81], [-9.65, -2.26, 43.36], [-11.65, 0.06, 43.36], [-1.34, 1.09, 42.84], [-9.64, -0.22, 42.84], [-6.67, -3.39, 42.31], [-7.62, -0.47, 42.3], [-10.14, -0.86, 40.94], [-9.55, -4.05, 40.94], [-8.52, 1.09, 39.58], [-7.55, -1.83, 39.59], [-9.31, -0.79, 39.05], [-1.02, 0.52, 39.05], [-10.11, -2.66, 38.52], [-11.06, 0.27, 38.51], [-6.04, -2.74, 37.15], [-8.47, -0.7, 37.15], [-8.94, -3.4, 35.79], [-10.99, -1.1, 35.8], [-0.64, -0.1, 35.31], [-8.98, -1.38, 35.3], [-9.08, 0.7, 34.8], [-6.97, -1.66, 34.51], [-9.12, -1.55, 33.18], [-0.41, 0.67, 33.35], [-7.01, 0.71, 33.17], [-7.44, 2.65, 30.7], [-7.47, -0.97, 32.07], [-11.47, -0.63, 31.29], [-7.08, -2.67, 31.06], [-8.78, 0.13, 30.89], [-5.9, -0.02, 31.04], [-6.14, 2.41, 48.51], [-1.57, -0.51, 47.22], [-3.4, 1.86, 47.26], [-5.29, 2.75, 46.79], [-6.06, -1.2, 46.54], [-5.85, 0.79, 46.14], [-4.07, -1.43, 46.15], [-2.2, 0.84, 44.69], [-4.63, 2.94, 44.81], [-5.12, 0.35, 43.36], [-7.13, 2.67, 43.36], [-5.87, -1.52, 42.84], [-5.11, 2.39, 42.84], [-2.15, -0.78, 42.31], [-3.1, 2.14, 42.3], [-5.61, 1.75, 40.94], [-5.03, -1.44, 40.94], [-4.0, 3.7, 39.58], [-3.03, 0.78, 39.59], [-4.79, 1.83, 39.05], [-5.54, -2.09, 39.05], [-5.59, -0.04, 38.52], [-6.54, 2.88, 38.51], [-1.52, -0.13, 37.15], [-3.95, 1.91, 37.15], [-4.42, -0.79, 35.79], [-6.47, 1.52, 35.8], [-5.21, -2.68, 35.28], [-4.49, 1.23, 35.37], [-4.57, 3.29, 34.92], [-2.49, 0.9, 34.75], [-4.5, 1.11, 33.21], [-4.57, -2.11, 33.36], [-2.64, 3.04, 33.09], [-2.32, -1.0, 32.66], [-2.35, 1.1, 32.51], [-5.99, 2.29, 32.16], [-3.17, 0.19, 30.7], [-4.44, 2.44, 30.8], [-1.65, 2.17, 30.86]], "relaxed_positions_A": [[-12.02, 0.02, 7.49], [-2.99, -1.72, 8.45], [-9.07, -1.75, 8.36], [-6.02, 1.68, 8.86], [-4.37, 4.44, 8.71], [-4.57, -0.83, 8.86], [-9.04, -3.62, 8.75], [-7.51, -0.85, 8.87], [-10.67, -0.8, 8.75], [-2.99, 1.76, 9.06], [-6.05, -3.49, 9.04], [-3.01, 3.61, 10.1], [-4.63, 0.81, 10.04], [-1.4, 0.81, 10.1], [-6.03, -1.61, 10.03], [-7.64, -4.41, 10.11], [-7.42, 0.81, 10.03], [-10.53, -2.6, 11.21], [-4.54, 2.63, 11.22], [-3.01, -0.02, 11.22], [-4.52, -2.61, 11.23], [-7.56, -2.61, 11.23], [-9.05, -0.01, 11.23], [-6.03, 1.6, 12.36], [-4.41, 4.42, 12.37], [-4.64, -0.81, 12.36], [-9.04, -3.61, 12.38], [-7.42, -0.8, 12.36], [-10.67, -0.8, 12.38], [-6.03, 3.48, 13.56], [-9.05, -1.74, 13.56], [-3.02, 3.59, 13.67], [-4.62, 0.82, 13.67], [-1.41, 0.82, 13.67], [-6.03, -1.63, 13.67], [-10.65, 0.82, 13.67], [-7.44, 0.82, 13.67], [-3.02, 1.74, 14.38], [-6.03, -3.48, 14.38], [0.0, 0.0, 14.95], [-6.03, 0.0, 14.95], [-6.03, 3.48, 15.52], [-9.05, -1.74, 15.52], [-6.03, 1.63, 16.23], [-4.43, 4.41, 16.23], [-4.62, -0.82, 16.23], [-9.05, -3.59, 16.23], [-7.44, -0.82, 16.23], [-10.65, -0.82, 16.23], [-3.02, 1.74, 16.34], [-6.03, -3.48, 16.34], [-3.02, 3.61, 17.53], [-4.63, 0.81, 17.53], [-1.4, 0.81, 17.53], [-6.03, -1.61, 17.53], [-10.66, 0.81, 17.53], [-7.43, 0.81, 17.53], [-1.51, 2.61, 18.67], [-4.52, 2.61, 18.67], [-3.02, 0.0, 18.67], [-4.52, -2.61, 18.67], [-7.54, -2.61, 18.67], [-9.05, 0.0, 18.67], [-6.03, 1.61, 19.81], [-1.4, -0.81, 19.81], [-4.63, -0.81, 19.81], [-9.05, -3.61, 19.81], [-7.43, -0.81, 19.81], [-10.66, -0.81, 19.81], [-6.03, 3.48, 21.0], [-9.05, -1.74, 21.0], [-3.02, 3.59, 21.11], [-4.62, 0.82, 21.11], [-1.41, 0.82, 21.11], [-6.03, -1.63, 21.11], [-10.65, 0.82, 21.11], [-7.44, 0.82, 21.11], [-3.02, 1.74, 21.83], [-6.03, -3.48, 21.83], [0.0, 0.0, 22.4], [-6.03, 0.0, 22.4], [-6.03, 3.48, 22.96], [-9.05, -1.74, 22.96], [-6.03, 1.63, 23.68], [-4.43, 4.41, 23.68], [-4.62, -0.82, 23.68], [-9.05, -3.59, 23.68], [-7.44, -0.82, 23.68], [-10.65, -0.82, 23.68], [-3.02, 1.74, 23.79], [-6.03, -3.48, 23.79], [-3.02, 3.63, 25.01], [-4.63, 0.84, 24.96], [-1.41, 0.82, 24.97], [-6.05, -1.65, 24.95], [-10.65, 0.79, 24.98], [-7.41, 0.78, 25.01], [-10.56, -2.63, 26.09], [-4.55, 2.63, 26.1], [-3.05, -0.01, 26.05], [-7.54, 2.61, 26.06], [-7.55, -2.63, 26.08], [-9.03, -0.03, 26.09], [-6.06, 1.63, 27.36], [-4.48, 4.4, 27.36], [-4.69, -0.8, 27.15], [-9.06, -3.67, 27.3], [-7.45, -0.84, 27.35], [-10.65, -0.84, 27.35], [-3.17, -1.66, 28.38], [-9.05, -1.82, 28.29], [-3.04, 3.49, 28.46], [-4.6, 0.78, 28.47], [-1.55, 0.83, 28.39], [-5.99, -1.67, 28.52], [-10.58, 0.81, 28.44], [-7.56, 0.85, 28.41], [-3.04, 1.74, 29.38], [-9.08, 1.67, 29.49], [-4.55, -0.85, 29.85], [-10.67, -0.3, 48.52], [-6.09, -3.22, 47.22], [-7.92, -0.85, 47.27], [-9.82, 0.04, 46.8], [-1.54, 1.31, 46.55], [-10.38, -1.92, 46.15], [-8.59, -4.14, 46.16], [-6.73, -1.87, 44.7], [-9.16, 0.23, 44.82], [-9.65, -2.36, 43.36], [-11.66, -0.04, 43.37], [-1.35, 0.99, 42.84], [-9.64, -0.31, 42.85], [-6.68, -3.49, 42.32], [-7.63, -0.57, 42.31], [-10.14, -0.96, 40.95], [-9.56, -4.15, 40.95], [-8.52, 0.99, 39.59], [-7.56, -1.93, 39.6], [-9.31, -0.88, 39.05], [-1.02, 0.42, 39.06], [-10.12, -2.75, 38.53], [-11.07, 0.17, 38.52], [-6.04, -2.83, 37.16], [-8.48, -0.8, 37.16], [-8.95, -3.49, 35.8], [-11.0, -1.19, 35.81], [-0.65, -0.19, 35.26], [-8.98, -1.47, 35.26], [-9.12, 0.61, 34.84], [-6.96, -1.71, 34.68], [-9.06, -1.61, 33.15], [-0.4, 0.65, 33.35], [-7.09, 0.64, 33.07], [-7.47, 2.63, 30.72], [-7.6, -0.94, 31.85], [-11.61, -0.68, 31.1], [-7.16, -2.69, 30.97], [-8.97, 0.11, 30.78], [-5.93, -0.02, 30.97], [-6.15, 2.31, 48.52], [-1.57, -0.61, 47.22], [-3.4, 1.76, 47.27], [-5.3, 2.65, 46.8], [-6.07, -1.3, 46.55], [-5.86, 0.69, 46.15], [-4.07, -1.53, 46.16], [-2.21, 0.74, 44.7], [-4.63, 2.84, 44.82], [-5.13, 0.25, 43.36], [-7.13, 2.57, 43.37], [-5.87, -1.62, 42.84], [-5.12, 2.3, 42.85], [-2.15, -0.88, 42.32], [-3.1, 2.04, 42.31], [-5.62, 1.65, 40.95], [-5.04, -1.53, 40.95], [-4.0, 3.6, 39.59], [-3.03, 0.68, 39.6], [-4.79, 1.73, 39.05], [-5.54, -2.19, 39.06], [-5.59, -0.14, 38.53], [-6.55, 2.78, 38.52], [-1.52, -0.22, 37.16], [-3.95, 1.81, 37.16], [-4.43, -0.88, 35.8], [-6.48, 1.42, 35.81], [-5.22, -2.78, 35.26], [-4.5, 1.13, 35.34], [-4.61, 3.2, 34.97], [-2.49, 0.84, 34.76], [-4.51, 1.07, 33.19], [-4.54, -2.19, 33.39], [-2.63, 3.0, 33.12], [-2.31, -1.03, 32.7], [-2.32, 1.09, 32.48], [-6.0, 2.26, 32.15], [-3.18, 0.19, 30.71], [-4.43, 2.46, 30.82], [-1.69, 2.23, 30.82]], "largest_force_eV_per_A": 0.122}, "notes_on_the_results": {"warnings": ["Alone, the slab of Mg₃Nb₆O₁₁ has states deep in its gap, as a face that isn't fully reconstructed does. Its bare levels, the dipole and the work may therefore be far from a real surface's, and so may the line-up where the crystals hardly bond.", "The slab of InF₃ carries a field, by which its levels are put 0.27 eV lower at the interface than in its middle. The values are less sure for that.", "InF₃'s bare levels, and so the dipole, are those of its partly filled plane, and may be far from a real surface's. So may the line-up, where the crystals hardly bond.", "In r²SCAN's narrower gaps the two crystals' bands overlap, so charge that passes between them may make the offsets too small.", "The joined cell has rearranged, moving an atom of Mg in Mg₃Nb₆O₁₁ by 1.7 Å and an atom of F in InF₃ by 3.0 Å, and another search could end elsewhere.", "The crystals have begun to react or mix, and the values include that. These atoms have lost at least half of their shortest bonds to their own crystal, and are bonded to the other: 5 F of InF₃ (from In to Mg).", "Alone, the slab of InF₃ has rearranged, moving an atom of F by 2.2 Å. Its bare levels are that slab's, and the work is measured against it.", "The calculated cell of InF₃ differs in shape from its measured one by over 5%, so the fit and the strains may not be the real crystal's.", "The joined cell is the search's own, and wasn't started again from the lower bare film, so it may not be the lowest. A lower one would have a higher work, and could have another line-up and dipole.", "The comparison with measurements had each search's own bare slabs and joined cell, so it doesn't test a work that is found this way."]}, "run_times": ["structure search with the learned potential PET-MAD and D3 (200 atoms): 501 s on 16 vCPUs (AMD EPYC).", "r²SCAN+rVV10 potentials and edges of a bulk crystal in our DFT code, 2 runs (8 to 20 atoms): 6 to 10 s each on 16 vCPUs (AMD EPYC).", "HSE06 band edges of a bulk crystal in our DFT code, 2 runs (8 to 20 atoms): 8 to 12 s each on 16 vCPUs (AMD EPYC, Intel Xeon).", "r²SCAN+rVV10 relaxation of a slab in our DFT code, 3 runs (80 to 200 atoms): 50 to 1,406 s each on 16 vCPUs (AMD EPYC).", "r²SCAN+rVV10 single point of a slab in our DFT code, 3 runs (80 to 200 atoms): 42 to 274 s each on 16 vCPUs (AMD EPYC, Intel Xeon).", "r²SCAN+rVV10 relaxation of the film that starts from the table's slab in our DFT code (80 atoms): 157 s on 16 vCPUs (Intel Xeon).", "r²SCAN+rVV10 single point of the film that starts from the table's slab in our DFT code (80 atoms): 87 s on 16 vCPUs (Intel Xeon).", "HSE06 band edges of Mg₃Nb₆O₁₁, at listed points and over the zone, in our DFT code (20 atoms): 29 s on 16 vCPUs (Intel Xeon).", "HSE06 band edges of InF₃, at listed points and over the zone, in our DFT code (8 atoms): 15 s on 16 vCPUs (Intel Xeon)."]}